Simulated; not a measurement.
{"formula": "Y3ScO6", "space_group": "R-3", "property": "point defect", "of": {"defect": "interstitial Y"}, "method": {"name": "r²SCAN supercell at one k-point, searched from several starting structures in PBEsol, corrected for its size, and set against HSE06's band edges", "program": "VASP 6.6.1, with our DFT code for the band edges and the permittivity, and pydefect 0.10.1 for the correction", "known_error": "This sort of defect wasn't checked systematically, but donors' levels deeper than 0.1 eV were 0.4 eV from measured ones on average, and anion vacancies' 0.6 eV; formation energies were 0.5 eV off for Schottky and Frenkel pairs, nearly all in halides, and a like calculation of neutral oxygen vacancies was 0.8 eV off."}, "notes": ["Charges from +3 to −3 were calculated, in a supercell of 80 atoms whose images lie 11.0 Å apart. There, at one mean-value k-point, away from Γ, VASP relaxed 32 defect structures with PBEsol, and then, with r²SCAN, the best at each charge that the defect held. A relaxation stops, often at its first step in the second functional, once it is predicted to gain under 4 meV more in the first or 8 meV in the second, and that gain is counted. One that runs out of steps may have up to 50 meV left. The size correction (after Kumagai and Oba) uses a static permittivity of 12.2 to 13.6 by axis.", "The remaining notes are on the crystal's structure and ground state.", "The gap in r²SCAN is typically 20 to 30% too narrow, by our tests."], "caution": "Some of these results are doubtful; see the notes after them.", "values": {"host_band_gap_eV": 6.22, "growth_for_these_energies": {"favours_the_defect": "most", "chemical_potentials_from_elements_at_0_K_eV": {"Y": 0.0}, "in_equilibrium_with": ["elemental Y"]}, "opposite_growth": {"chemical_potentials_from_elements_at_0_K_eV": {"Y": -8.04}, "in_equilibrium_with": ["O₂ gas at 1000 K and 1 bar", "solid Sc₂O₃ from the Materials Project"], "adds_to_formation_energy_eV": 8.04}, "unpaired_electrons": {"+3": 0, "+2": 1, "+1": 0, "0": 1, "-1": 2, "-2": 1}}, "structure": {"cell": {"a": 9.444, "c": 10.956}, "sites": [["Y", "18f", 0.0412, 0.267, 0.2058], ["Sc", "3a", 0, 0, 0], ["Sc", "3b", 0, 0, 0.5], ["O", "18f", 0.0278, 0.1856, 0.8797], ["O", "18f", 0.0274, 0.2092, 0.4033]], "relaxed_in": "r²SCAN", "starting_structure": "a calculated one from the Materials Cloud three-dimensional crystals database, as copied in the data set Massive Atomic Diversity"}, "ground_state": {"method": "r²SCAN", "program": "our DFT code", "energy_above_hull_meV_per_atom": 0, "magnetic_order": "none"}, "notes_on_the_results": {"notes": ["Aligned by the mean electrostatic potential, HSE06's valence-band top lies 0.74 eV below r²SCAN's, and its conduction-band bottom 0.29 eV above r²SCAN's, whose gap is 5.19 eV with the supercell's settings. Unless it is said below, a deep level stays put while those edges move, so its depth changes by that edge's shift.", "With r²SCAN, VASP also ran the states that are stable or nearly so in a larger supercell, of 180 atoms whose images lie 14.5 Å apart, but at a charge of 0, a carrier that was held in the first cell didn't stay localised there. So they all keep the first cell's energies, of which that state's is less sure than usual.", "At a charge of +3, it has 6 O at 2.16 to 2.29 Å. At a charge of +2, with one unpaired electron and 58% of the atoms' spin on one Sc, it has 6 O at 2.16 to 2.34 Å, and one Sc atom has moved 0.8 Å away from it. At a charge of +1, it has 6 O at 2.17 to 2.38 Å, and one Sc atom has moved 0.9 Å away from it. At a charge of 0, with one unpaired electron and 58% of the atoms' spin on one Sc and three Y, it has 6 O at 2.17 to 2.39 Å, and one Sc atom has moved 1.0 Å away from it. At a charge of −1, with two unpaired electrons and 63% of the atoms' spin on one Sc and three Y, it has 6 O at 2.17 to 2.40 Å, and one Sc atom has moved 1.1 Å away from it.", "At a charge of +2 the defect can capture a hole from the valence-band top, which frees 3.88 eV. The atoms then move, by 3.5 amu^½ Å in mass-weighted distance, and give 1.38 eV to phonons, so the emission peaks at 2.49 eV. Of that relaxation, 0.30 eV is the correction for the cell's size, mostly for the ions' polarisation beyond it. The motion and its forces are only those within the cell. By the forces that set off that motion, the phonons' mean energy is 47 meV, and so the Huang–Rhys factor is 29. That makes the band 0.60 eV wide at half its height in the cold, and 0.71 eV at 300 K. The two states' parabolas cross 1.1 eV up, which is the classical barrier to capture without light. Any error in HSE06's gap passes into these energies. Stiff modes rule the phonons' mean energy, so the Huang–Rhys factor is a lower bound. The hole is taken from its band's edge, though by this method it first traps itself in this crystal, by 0.48 eV, which would lower the zero-phonon line by as much. In our tests in GaN, this method's emission peaks were 0.15 to 0.9 eV too low.", "That near the conduction-band bottom, and at so high a charge, (−1/−2) may not lie in the gap at all, given the error of the correction for the cell's size.", "O₂ is taken as no richer than at 1000 K and 1 bar, and all else is at 0 K. With the Fermi level less than 3.08 eV above the valence-band top its energy is below zero, so it would form until it had pushed the Fermi level back.", "At a charge of −3, where it isn't stable, the last carriers may be the band's own, which only so small a cell holds near the defect. The size correction reaches 1.7 eV, so the energy at a charge of +3 is less sure. The level (−1/−2) lies inside r²SCAN's own conduction band, and would leave the gap if it moved with that edge to HSE06's. By this method, the last electron at a charge of −1 and −2 is bound hardly more deeply, if at all, than one that traps itself in the perfect crystal, which gains 0.56 eV with its self-interaction avoided. So it may belong or pass to the host, and those charges may not be stable. The charge 0 is stable by only 0.08 eV, which is within this method's error, so it may not be stable at all. Its structure at a charge of −2 isn't described here, and may differ by bonds that are broken or made. Each charge's spin was chosen in PBEsol, at a k-point that splits degenerate levels, so a higher one may be the true one. Only its likeliest places were calculated, so a lower one may have been missed. Only the nearest neighbours are listed, so longer bonds may be left out. Where Y has a partly filled d shell, its levels are less sure, since r²SCAN misplaces such a shell. HSE06 often makes so wide a gap too narrow, by a few tenths of an eV or, in the widest, by over 2 eV, so levels may lie further from one edge or both than is given, and one just inside the true gap may be missed. The edges' error also passes into the formation energies of charged states, and of those with a shallow or localised carrier."]}, "run_times": {"this_property": ["Our DFT code, r²SCAN single point (20 atoms, 54 k-points): 10 s on 4 vCPUs (Intel Xeon 6975P-C).", "Our DFT code, HSE06 single point with band energies (20 atoms, 3×3×3 k-mesh, bands at 6 k-points): 87 s on 16 vCPUs (AMD EPYC).", "Our DFT code, r²SCAN single point with band energies (20 atoms, 81 k-points, bands at 4 k-points): 8 s on 4 vCPUs (AMD EPYC 9R45).", "Our DFT code, r²SCAN DFPT Γ-point phonons, permittivity and Born charges with their ground state (20 atoms, 54 k-points, further k-points of its own for the field's response): 1.7 min on 16 vCPUs (Intel Xeon).", "pydefect, finite-size charge corrections, 44 runs: 1 to 3 s each on 4 vCPUs (AMD EPYC), summing to 1.8 min.", "Its runs, timed or not, include those on the perfect crystal, and any on an element, but not those behind its hull of competing phases."]}}